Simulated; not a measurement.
{"formula": "BiMn(BO3)2", "space_group": "P-1", "property": "effective masses", "method": {"name": "r²SCAN+U without spin–orbit coupling or phonons, as the bare bands' conductivity masses, averaged over each edge's carriers at 300 K", "program": "The DFT code and BoltzTraP2 26.3.1", "known_error": "We have no test on magnets, whose masses depend strongly on the functional and the U."}, "notes": ["A carrier's mass is the harmonic mean over directions.", "The distance to the next band is the least at one k-point, among the states within 0.1 eV of the edge.", "Spin–orbit coupling on its heavy atoms can change the masses markedly.", "The moments are held in their order, which a real crystal may have lost at 300 K. Another order, even of nearly the same energy, can halve or double a heavy mass.", "These masses can depend strongly on the U, and with the same U two codes differed by a quarter in one of our tests. Real carriers in such a crystal may hop as small polarons, which are left out.", "The remaining notes are on the crystal's structure and ground state.", "In our tests on oxides, the gap in r²SCAN with a U missed measured ones by 0.5 eV on average, and was about as often too wide as too narrow.", "r²SCAN+U can choose the wrong magnetic order, or give one to a crystal that really has none.", "With a U, an order of the d orbitals can distort a crystal far more than it really does."], "caution": "Some of these results are doubtful; see the notes after them.", "structure": {"cell": {"a": 4.756, "b": 4.885, "c": 5.881, "alpha": 90.99, "beta": 111.99, "gamma": 117.88}, "sites": [["Bi", "1a", 0, 0, 0], ["Mn", "1g", 0, 0.5, 0.5], ["B", "2i", 0.4861, 0.2521, 0.7189], ["O", "2i", 0.2179, 0.4881, 0.2813], ["O", "2i", 0.22, 0.2963, 0.7231], ["O", "2i", 0.4629, 0.9671, 0.7385]], "relaxed_in": "r²SCAN+U (U = 1.7 eV on Mn)", "starting_structure": "a calculated one from the Alexandria database"}, "values": {"electron_mass_mₑ": 2.1, "electron_masses_by_direction_mₑ": {"at 19° from c": 1.1, "at 6° from b": 2.2, "at 19° from the normal to the bc plane": 9.4}, "electron_density_of_states_mass_mₑ": 2.5, "effective_density_of_conduction_states_at_300_K_per_cm3": 1e+20, "distance_to_the_next_conduction_band_of_its_spin_eV": 1.98, "hole_mass_mₑ": 1.6, "hole_masses_by_direction_mₑ": {"at 19° from the normal to the bc plane": 0.82, "at 10° from b": 2.5, "at 8° from [10−1]": 4.0}, "hole_density_of_states_mass_mₑ": 1.9, "effective_density_of_valence_states_at_300_K_per_cm3": 6.8e+19, "distance_to_the_next_valence_band_of_its_spin_eV": 0.87}, "ground_state": {"method": "r²SCAN+U", "program": "dft", "energy_above_hull_meV_per_atom": 23, "magnetic_order": "antiferromagnetic"}, "notes_on_the_results": {"notes": ["The gap of these bands, 1.03 eV, is well under HSE06's, 2.36, but HSE06 can overstate the gaps of such compounds, so either may be the nearer.", "The magnetic cell is twice as large as the crystal's primitive cell. That folds the bands, so the next band can be the same one, brought from another wavevector.", "The remaining notes are on the crystal's structure and ground state.", "The crystal's relaxation began in space group R-3 with 10 atoms in the primitive cell, and didn't keep that symmetry."]}, "run_times": {"this_property": ["r²SCAN+U single point with band energies, 5 runs (20 atoms, 192 k-points, spin-polarised): from 32 s (bands at 141 k-points) to 43 s (bands at 259 k-points) on 16 vCPUs (AMD EPYC), summing to 3.3 min.", "BoltzTraP2, band interpolation and Boltzmann transport (20 atoms, 4 bands, 648 irreducible k-points): 11 s on 4 vCPUs (Intel Xeon).", "Together these used 53 vCPU-minutes."]}}